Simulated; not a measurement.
{"formula": "Mn3Nb6O11", "space_group": "P-3m1", "property": "lattice thermal conductivity", "of": {"temperature_K": 300}, "method": {"name": "the phonons' Boltzmann equation with three-phonon, four-phonon and isotope scattering but none by spins, and wave-like tunnelling between branches, on forces from r²SCAN+U", "program": "The DFT code, phono3py 4.13 and FourPhonon 1.3, with our own scripts for the force constants", "known_error": "In our test of r²SCAN near 300 K on 44 crystals that are bonded in three dimensions, it lay typically 13% above single crystals' measured values and 50% above polycrystals', and one in ten was off by a factor of 2. None of those was a metal or a magnet, or held hydrogen."}, "notes": ["The crystal is taken as perfectly ordered, and any mixing of its elements on one kind of site, as in a solid solution, would usually lower the conductivity, and greatly if their masses differ widely.", "The conductivity is a mean over directions, for the perfect lattice as it is at 0 K, whether or not that survives to this temperature.", "The force constants were fitted to the forces in 36 randomly displaced supercells, with Born charges found by perturbation theory with PBEsol+U, on the crystal as relaxed in that, with a U of 3.9 eV on Mn.", "The forces are those of the antiferromagnetic state that was calculated, at 0 K. Heat that the spins carry is left out, and so is their scattering of phonons. That scattering would lower the lattice's part, above all where the spins are disordered. In our test at 300 K, MnF₂, MnO and MnTe, and NiO and Fe₂O₃ with a U, came out at 0.7 to 1.4 times their measured conductivities, but Cr₂O₃ at 3.4 times.", "The strongest bonds set the cubic forces' share, which says little of a loosely held atom.", "The carriers' medians are weighted by the heat that each mode carries, and that of the free path needn't be the product of the other two. These medians follow whichever modes still carry the heat, so more scattering can raise them.", "Branches are counted from the lowest at each wavevector.", "The phonons' mesh has 343 wavevectors, and a listed mode's share of the heat is that of all its equivalent wavevectors together. The modes nearest Γ also stand for the longer waves that the mesh misses, so their shares, and those of the lowest frequencies, depend on the mesh.", "Tunnelling between branches is in the conductivity, and is left out of the shares of the heat and of the medians.", "The grains' walls are taken to scatter every phonon. The values by axis within one grain have the bulk crystal's tunnelling.", "An element's sites are numbered in the order in which the structure lists them.", "The heat capacity and the diffusivity too are the vibrations' alone.", "Wavevectors q are in the reciprocal axes of the conventional cell.", "The remaining notes are on the crystal's structure and ground state.", "In our tests on oxides of divalent Mn or Ni, the gap in r²SCAN with a U was mostly too narrow, by up to 1.8 eV.", "r²SCAN+U can choose the wrong magnetic order, or give one to a crystal that really has none."], "caution": "The crystal's structure or ground state is in some doubt; see the notes after the results.", "values": {"conductivity_W_per_m_K": 12, "conductivity_by_axis_W_per_m_K": {"a": 13, "b": 13, "c": 11}, "isotopically_pure_conductivity_W_per_m_K": 12, "conductivity_in_100_nm_grains_W_per_m_K": 6.2, "conductivity_by_axis_within_one_100_nm_grain_W_per_m_K": {"a": 6.8, "b": 6.8, "c": 5.0}, "frequency_below_which_heat_is_carried_in_100_nm_grains_cm-1": {"50%": 87, "90%": 244}, "percent_of_heat_by_the_lowest_three_branches_in_100_nm_grains": 67, "lattice_thermal_diffusivity_mm2_per_s": 4.6, "isochoric_heat_capacity_MJ_per_m3_K": 2.68, "heat_carriers": {"median_free_path_nm": 100, "median_speed_km_per_s": 3.5, "median_lifetime_ps": 25, "percent_of_heat_capacity_that_carries_half_the_heat": 0.56}, "frequency_below_which_heat_is_carried_cm-1": {"50%": 65, "90%": 183}, "percent_of_heat_by_frequency_cm-1": {"0 to 50": 30, "50 to 75": 35, "75 to 100": 12, "100 to 125": 9, "125 to 150": 2, "150 to 175": 1, "175 to 200": 2, "200 to 225": 2, "225 to 250": 2, "over 250": 5}, "percent_of_heat_by_branch": {"1": 25, "2": 30, "3": 28, "4": 3, "5": 2, "6": 1, "7 to 60": 12}, "modes_that_carry_the_most_heat": [{"branch": 3, "at": "q = (1/7, 0, 0)", "equivalent_wavevectors": 6, "frequency_cm-1": 65, "speed_km_per_s": 6.9, "lifetime_ps": 36, "percent_of_heat": 8.4}, {"branch": 2, "at": "q = (0, 1/7, 1/7)", "equivalent_wavevectors": 6, "frequency_cm-1": 42, "speed_km_per_s": 3.8, "lifetime_ps": 100, "percent_of_heat": 5.7}, {"branch": 3, "at": "q = (0, 0, 1/7)", "equivalent_wavevectors": 2, "frequency_cm-1": 45, "speed_km_per_s": 7.1, "lifetime_ps": 96, "percent_of_heat": 5.3}, {"branch": 2, "at": "q = (1/7, 0, 0)", "equivalent_wavevectors": 6, "frequency_cm-1": 35, "speed_km_per_s": 3.7, "lifetime_ps": 61, "percent_of_heat": 4.1}, {"branch": 3, "at": "q = (1/7, 0, 1/7)", "equivalent_wavevectors": 6, "frequency_cm-1": 74, "speed_km_per_s": 6.3, "lifetime_ps": 24, "percent_of_heat": 3.7}, {"branch": 2, "at": "q = (1/7, 0, 1/7)", "equivalent_wavevectors": 6, "frequency_cm-1": 41, "speed_km_per_s": 3.7, "lifetime_ps": 68, "percent_of_heat": 3.6}, {"branch": 1, "at": "q = (0, 1/7, 1/7)", "equivalent_wavevectors": 6, "frequency_cm-1": 40, "speed_km_per_s": 3.5, "lifetime_ps": 68, "percent_of_heat": 3.3}, {"branch": 3, "at": "q = (0, 1/7, 1/7)", "equivalent_wavevectors": 6, "frequency_cm-1": 74, "speed_km_per_s": 6.4, "lifetime_ps": 20, "percent_of_heat": 3.2}], "heat_capacity_weighted_anharmonic_linewidth_percent_of_frequency": 1.1, "cubic_forces_at_classical_thermal_displacements_percent_of_harmonic": 14, "four_phonon_percent_of_heat_carrying_phonons_scattering": 3, "tunnelling_percent_of_conductivity": 2}, "structure": {"cell": {"a": 6.086, "c": 7.646}, "sites": [["Mn", "1a", 0, 0, 0], ["Mn", "2d", "1/3", "2/3", 0.0697], ["Nb", "6i", 0.1543, 0.8457, 0.6486], ["O", "2d", "1/3", "2/3", 0.8029], ["O", "3f", 0.5, 0, 0.5], ["O", "6i", 0.1566, 0.8434, 0.1841]], "relaxed_in": "r²SCAN+U (U = 1.7 eV on Mn)", "starting_structure": "a calculated one from the Materials Project"}, "ground_state": {"method": "r²SCAN+U", "program": "dft", "energy_above_hull_meV_per_atom": 0, "magnetic_order": "antiferromagnetic", "kind_of_order_is_decided_in_this_method": false}, "notes_on_the_results": {"notes": ["The conductivity would be 3% higher without four-phonon scattering, and unchanged in the relaxation-time approximation.", "Our own correction for the longest sound waves, which phono3py's mesh samples poorly, gives 17% of the conductivity.", "Tunnelling isn't calculated again for the mean values without four-phonon scattering, with one isotope of each element and in grains, but is held at 0.31 W/(m K).", "By the fitted force constants, the lowest optical mode at Γ is 128 cm⁻¹, moving the atoms mostly perpendicular to c, with 75% of its kinetic energy on Mn (63% on Mn1 and 12% on Mn2) and 17% on Nb; and the lowest mode of the waves that double the cell, at A, is 50 cm⁻¹, moving the atoms mostly perpendicular to c, with 75% of its kinetic energy on Nb and 19% on O.", "A separate calculation of its harmonic spectrum, by frozen waves, found no imaginary mode at its own wavevectors.", "The remaining notes are on the crystal's structure and ground state.", "The lowest calculated mixture of competing phases rests on the fitted energy of Mn, with which that metal's compounds are usually off by 0.1 eV for each of its atoms, and seldom by over 0.3. Alloys and other metal-rich compounds of Mn are left out in r²SCAN+U, and one of them might lower the mixture.", "The magnetic order is undecided, since the lowest states are too close to rank with confidence.", "The gap depends on the order: in r²SCAN+U and on the same k-points, another state, with a net moment of 5.0 μB per formula unit, has a gap that is 0.11 eV narrower."]}, "run_times": {"this_property": ["Drawing of randomly displaced supercells: 4 s on 4 vCPUs (AMD EPYC).", "r²SCAN+U single point, 40 runs (spin-polarised): from 44 s (120 atoms, 3 k-points) to 4.6 min (200 atoms, 8 k-points) on 16 vCPUs (AMD EPYC), summing to 85 min.", "PBEsol+U single point, 2 runs (40 atoms, 36 k-points, spin-polarised): 22 to 29 s each on 4 vCPUs (AMD EPYC).", "PBEsol+U single point (40 atoms, 72 k-points, spin-polarised): 15 s on 16 vCPUs (AMD EPYC).", "PBEsol+U search for the lowest filling of the orbitals (40 atoms, 9 k-points, spin-polarised, light settings): 31 s on 4 vCPUs (AMD EPYC).", "PBEsol+U relaxation (40 atoms, 50 k-points, spin-polarised, 6 steps): 23 s on 16 vCPUs (AMD EPYC).", "PBEsol+U single point with band energies, 3 runs (40 atoms, 72 k-points, spin-polarised): from 18 s (bands at 11 k-points) to 36 s (bands at 51 k-points) on 16 vCPUs (AMD EPYC), summing to 84 s.", "PBEsol+U DFPT permittivity and Born charges with their ground state (40 atoms, 72 k-points, 256-point k-mesh for the field's response in a reduced basis, spin-polarised): 18 min on 32 vCPUs (Intel Xeon).", "phono3py and FourPhonon, phonon Boltzmann transport with three-phonon scattering and randomly sampled four-phonon processes, after a fit of force constants to given forces (20 atoms, 343 three-phonon q-points): 4.4 min on 16 vCPUs (AMD EPYC).", "Together these used 34 vCPU-hours."]}}